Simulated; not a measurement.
{"formula": "V2Rh3Cu", "space_group": "Cmmm", "property": "magnetocrystalline anisotropy and orbital moments", "method": {"name": "r²SCAN with spin–orbit coupling, in the projected form, by second variation, summed by tetrahedra", "program": "dft", "known_error": "On 20 ferromagnetic metals in our tests, given their measured structures and orders, it had the measured easy direction for 16 and the anisotropy constant within a factor of two for 10, but another order can reverse its sign. r²SCAN has no unique form for spins that can tilt. On 60 random magnets with small cells, in the DFT code but with smearing, older PAW data and coarser k-meshes, the spin–orbit part in its multicollinear form, which we trust less, differed from the projected form's by a median of 21%, and had the other sign for 6. In the projected form, second variation came within 10% of self-consistent runs for 56 of the 58 of those that had both."}, "notes": ["The anisotropy is for 0 K, and includes the dipolar energy. We haven't tested the orbital moments against measurements.", "The remaining notes are on the crystal's structure and ground state.", "r²SCAN can give a metal moments that are too large, or that the real one lacks, and can choose the wrong order."], "caution": "The crystal's structure or ground state is in some doubt; see the notes after the results.", "structure": {"cell": {"a": 3.923, "b": 11.58, "c": 3.494}, "sites": [["V", "4i", 0, 0.3334, 0], ["Rh", "2c", 0.5, 0, 0.5], ["Rh", "4j", 0, 0.1671, 0.5], ["Cu", "2a", 0, 0, 0]], "relaxed_in": "r²SCAN", "starting_structure": "a calculated one from the Alexandria database"}, "values": {"anisotropy_constant_MJ_per_m3": 0.0018, "anisotropy_energy_meV_per_magnetic_atom": 0.0004, "hard_axis": "a", "direction_is_clear_of_the_k_point_error": false, "orbital_moments_μB": {"spins along b": {"V": -0.003}, "spins along c": {"V": -0.003}}}, "ground_state": {"method": "r²SCAN", "program": "dft", "energy_above_hull_meV_per_atom": 40, "magnetic_order": "antiferromagnetic", "kind_of_order_is_decided_in_this_method": false}, "notes_on_the_results": {"notes": ["In the calculated order, spins are parallel out to 2.75 Å, and opposed in all of the V–V pairs at 3.49 Å and in all at 3.86 Å. The real crystal's pattern can be another.", "Spin–orbit coupling is added to the collinear state by second variation. In r²SCAN the spin moments within atomic spheres are V ±1.05 μB.", "The easiest direction comes out as b. Spins along c cost 0.0004 meV per magnetic atom more, and along a, the hardest, 0.0589. The barrier between the first two is K = 0.0018 MJ/m³, to within about 0.0054 from the k-points and how they are summed. K is too near its error, so which direction is easier isn't settled.", "In meV per magnetic atom, the energy along c less that along b is made of −0.0103 from spin–orbit coupling in second variation with smearing, +0.0006 from removing the smearing and +0.0102 from the dipolar fields between the atoms (without a sample's shape). Half the change in each element's spin–orbit energy is V +0.0039, Rh −0.0232, Cu +0.0071. That splits what two elements cause together equally between them, and would add up to the first part if second order were exact.", "Orbital moments are means over a site's atoms, projected on orthogonalised (Löwdin) atomic orbitals, in second variation, and positive where parallel to the atom's spin.", "The dipolar part is summed over the spin density of the run without spin–orbit coupling. It leaves out each atom's field on itself, taking an atom to be all the points that lie nearest to it. With touching spheres as the atoms, it would be +0.0105 meV per magnetic atom, in place of +0.0102.", "In its projected form, r²SCAN sees the spin density only along the direction that is being tested, so a tilt of the spins away from that direction has no exchange field.", "The finest k-mesh has 2,560 points. The directions' energies are summed on it by tetrahedra, which have no smearing but converge more slowly with the k-mesh. The density, the spin and orbital moments and the elements' shares have a Gaussian smearing of 0.1 eV. The PAW data and the cutoff, of 495 eV, are the defaults of the DFT code.", "The remaining notes are on the crystal's structure and ground state.", "The magnetic order is undecided, since the lowest states are too close to rank with confidence."]}, "run_times": {"this_property": ["r²SCAN single point (12 atoms, 320 k-points, spin-polarised): 53 s on 8 vCPUs (Intel Xeon).", "NumPy and SciPy, dipolar sum over the spin density: 8 s on 8 vCPUs (Intel Xeon).", "r²SCAN single point with force-theorem magnetic anisotropy, continued from the converged state, 2 runs (12 atoms, 320 k-points, spin-polarised): 2.8 min and 9.8 min (2,560-point k-mesh for the non-self-consistent bands) on 8 vCPUs (Intel Xeon).", "Together these used 1.8 vCPU-hours."]}}